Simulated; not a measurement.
{"material": "amorphous Ga₂O₃", "defect": "Si in place of Ga", "method": "These results are calculated by density functional theory, in the hybrid HSE06 unless a key names another functional. The film is modelled by 6 periodic cells, with no surface, which were chosen from 8 for a low energy and a wide gap. First the learned potential PET-MAD-S 1.6 quenched them from the melt at about 50 K/ps, with springs to keep hot anions from pairing. r²SCAN then aged each by keeping whichever of over 100 local disturbances lowered it, and r²SCAN+rVV10 relaxed it to zero stress. Plain r²SCAN then relaxed its atoms once more. Each site is a random Ga atom of a cell. The film only relaxes about the defect, and isn't melted or annealed with it, so an impurity that was there during growth may be bonded otherwise. Our plane-wave PAW DFT code relaxed each charge at fixed volume and spin, first in r²SCAN (500 eV) from distorted starts and from the neighbouring charges' structures, and then in HSE06 (450 eV) from the best of those, at the k-point (¼, ¼, ¼), with Γ too for the band edges. Spin–orbit coupling and zero-point motion are left out. Charged cells have Kumagai and Oba's correction, and vertical levels that of Gake et al., both in our own code, with the film's dielectric constants from perturbation theory in r²SCAN, at Γ in one to three of its cells.", "known_error": "In our tests, mostly on vacancies, H and main-group guests in oxides and nitrides, a site's thermodynamic level in HSE06 moved by 0.05 eV in VASP at the same structures (root mean square), by 0.2 in a cell four times as large, and by 0.2 with 60% more starts, which moved a mean of six sites by 0.1. Most hardly moved, and a few by 1 eV or more. Those starts moved HSE06's vertical levels by 0.4 eV, and formation energies in both HSE06 and r²SCAN by 0.2, apart from two sites in Si₃N₄. Where we compared them, HSE06's gaps of such cells lay from about 1.5 eV under measured ones (SiO₂ and AlN) to about 1 over (Nb₂O₅), so whether a level near an edge is in a real film's gap isn't settled.", "check_against_measurements": "In HSE06, eleven vertical levels in amorphous oxides were 0.9 eV from measured absorption, photoemission and detrapping energies (root mean square), which misses our bar of 0.6, though an absorption also has the attraction that these leave out. The error in a change was 1.2 eV, against 2.1 for predicting none. HSE06's thermodynamic levels in two silicate glasses failed against redox potentials in melts: under 80% of pairs were in order, and changes were worse than predicting none. A melt compensates each charge and these cells don't, and the errors follow the defect's charge, by about 1 eV for each unit.", "definitions": "A level is the Fermi level at which two relaxed charges are equal in energy, whatever barrier lies between them. A vertical level keeps the atoms of its first charge, and has no attraction between electron and hole. Each method's edges are its own highest filled and lowest empty levels of the same cell with nothing added. They can be tail states, and they and the film's own traps can lie on the miscoordinated atoms that a fast quench leaves. U is the level at which a charge gains an electron less that at which it loses one. It is given only at sites where every carrier is on or beside the defect, and the spin on the Si changes in both steps with no bond between anions made or broken, so its mean needn't be the difference of the mean levels. A carrier counts as spread if under about half of it lies in a sphere of 15 atoms' volume. So small a cell can't hold a shallow, hydrogen-like state. A state with no unpaired electron is spin-restricted. Each method has its own state of each charge, which is the lowest that it found, except that one with a spread carrier has to be 0.7 eV lower to count, and one with a carrier trapped elsewhere 0.5 eV. Charges that weren't tried can be lower, as the film itself can trap further carriers. A bond is any contact within 0.45 Å of the covalent radii's sum that no third atom bridges at over 80°. Formation energies have the Fermi level at the method's own valence edge, and exchange atoms with Si and α-Ga. They leave out what the glass itself gained, where undoing the defect shows a gain. If the Si held all the change, its formal valence would be the charge plus 3. An atom's spin or share is that in its Voronoi cell.", "charges_tried": ["+1", "0", "−1"], "site": "1 of 6", "place_angstrom": [8.02, 1.29, 3.11], "bonds_of_the_Ga_that_was_there_in_r2scan": "O at 1.81, O at 1.87, O at 1.89, O at 1.90 Å", "the_host_cells_atoms_by_number_of_bonds_in_r2scan": {"Ga": {"4": 16, "5": 20, "6": 6}, "O": {"2": 1, "3": 50, "4": 12}}, "structure_before_relaxing_made_from_the_r2scan_host": {"lattice_angstrom": [[11.111, 0.098, 0.059], [0.102, 10.433, 0.263], [0.052, 0.265, 10.515]], "positions_angstrom": {"Ga1": [1.2, 8.9, 10.68], "Ga2": [6.72, 6.31, 1.29], "Ga3": [4.69, 10.46, 4.02], "Ga4": [2.4, 1.36, 5.32], "Ga5": [0.75, 6.71, 3.29], "Ga6": [3.93, 7.1, 3.35], "Ga7": [7.64, 6.76, 4.57], "Ga8": [7.87, 10.58, 6.47], "Ga9": [4.87, 10.24, 7.3], "Ga10": [8.64, 5.41, 9.49], "Ga11": [9.61, 8.95, 4.11], "Ga12": [8.02, 1.93, 9.23], "Ga13": [0.39, 2.63, 6.72], "Ga14": [7.77, 4.08, 3.4], "Ga15": [0.97, 6.97, 7.98], "Ga16": [3.79, 9.96, 0.9], "Ga17": [10.51, 0.43, 1.22], "Ga18": [8.23, 3.24, 6.55], "Ga19": [3.12, 8.26, 6.11], "Ga20": [4.16, 3.68, 3.56], "Ga21": [2.59, 4.76, 1.36], "Ga22": [6.22, 7.37, 7.66], "Ga23": [4.3, 7.14, -0.04], "Ga24": [2.93, 4.66, 9.01], "Ga25": [0.08, 9.61, 6.34], "Ga26": [6.53, 9.09, 2.54], "Ga27": [5.93, 2.19, 5.08], "Ga28": [11.17, 5.56, 0.23], "Ga29": [2.01, 1.66, 2.13], "Ga30": [10.14, 5.52, 5.84], "Ga31": [9.03, 7.78, 7.33], "Ga32": [10.0, 10.26, 9.36], "Ga33": [2.04, 0.91, 8.44], "Ga34": [4.84, 1.81, 9.4], "Ga35": [6.63, 9.51, 9.96], "Ga36": [2.34, 5.07, 5.67], "Ga37": [6.11, 4.3, 9.17], "Ga38": [0.19, 2.93, 9.98], "Ga39": [1.76, 9.59, 3.54], "Ga40": [5.45, 4.99, 6.27], "Ga41": [9.3, 7.79, 1.32], "O42": [0.67, 5.65, 4.84], "O43": [8.42, 4.74, 5.06], "O44": [9.87, 1.63, 9.94], "O45": [1.35, 1.06, 3.73], "O46": [4.57, 8.45, 7.22], "O47": [9.44, 6.3, 0.33], "O48": [6.98, 5.29, 10.53], "O49": [6.32, 3.35, 6.48], "O50": [10.19, 9.11, 7.94], "O51": [9.38, 10.47, 2.79], "O52": [3.31, 0.21, 2.27], "O53": [7.96, 6.62, 8.27], "O54": [5.05, 6.97, 1.65], "O55": [0.92, 10.22, 9.39], "O56": [5.86, 0.36, 5.68], "O57": [6.41, 2.52, 10.02], "O58": [6.35, 0.44, 2.95], "O59": [6.27, 6.57, 5.77], "O60": [1.62, 4.32, 10.32], "O61": [8.36, 1.51, 7.41], "O62": [7.78, 8.47, 3.81], "O63": [10.22, 7.58, 2.89], "O64": [8.16, 10.44, 9.82], "O65": [10.25, 4.5, 9.85], "O66": [0.38, 8.89, 4.62], "O67": [3.64, 5.74, 10.38], "O68": [8.52, 2.85, 2.34], "O69": [0.92, 5.52, 1.83], "O70": [4.03, 4.3, 5.38], "O71": [4.33, 3.49, 8.84], "O72": [3.28, 6.74, 5.17], "O73": [3.1, 8.75, 10.64], "O74": [2.18, 5.53, 7.55], "O75": [7.44, 8.9, 7.27], "O76": [5.54, 0.32, 8.58], "O77": [3.28, 0.93, 7.07], "O78": [2.23, 7.81, 2.95], "O79": [1.09, 9.78, 1.73], "O80": [7.93, 3.86, 8.5], "O81": [5.6, 9.77, 0.94], "O82": [10.49, 6.39, 7.51], "O83": [9.42, 10.05, 5.62], "O84": [0.97, 7.19, 9.83], "O85": [3.13, 3.08, 2.04], "O86": [3.21, 1.14, 9.99], "O87": [0.48, 1.89, 1.13], "O88": [9.24, 7.21, 5.5], "O89": [3.11, 9.82, 5.07], "O90": [5.81, 7.92, 9.49], "O91": [5.99, 3.47, 3.66], "O92": [4.11, 1.82, 4.41], "O93": [7.49, 8.07, 1.14], "O94": [7.46, 5.83, 2.9], "O95": [3.5, 5.32, 2.93], "O96": [1.15, 2.55, 8.43], "O97": [0.75, 0.82, 6.42], "O98": [10.28, 9.09, 0.47], "O99": [5.37, 5.64, 8.01], "O100": [1.76, 3.19, 5.65], "O101": [7.83, 1.84, 4.92], "O102": [1.56, 8.43, 7.06], "O103": [5.03, 8.63, 3.61], "O104": [10.06, 3.75, 6.6], "Si105": [8.02, 1.29, 3.11]}}, "gap_in_hse06_ev": 3.86, "gap_in_r2scan_ev": 2.68, "levels": [{"charges": "+1/0", "above_valence_edge_in_hse06_ev": null, "below_conduction_edge_in_hse06_ev": null, "notes_on_hse06": ["Here there is no value, as a carrier is spread over the cell at charge 0."]}, {"charges": "0/−1", "above_valence_edge_in_hse06_ev": null, "below_conduction_edge_in_hse06_ev": null, "notes_on_hse06": ["Here there is no value, as a carrier is spread over the cell at charge 0."]}, {"charges": "+1/−1", "above_valence_edge_in_hse06_ev": 4.74, "below_conduction_edge_in_hse06_ev": -0.87, "notes_on_hse06": ["Here it lies above the conduction edge, so charge −1 is at best metastable."]}], "vertical_levels": [{"from_charge": "−1", "to_charge": "0", "above_valence_edge_in_hse06_ev": 0.83, "below_conduction_edge_in_hse06_ev": 3.04}], "states_in_hse06": [{"charge": "+1", "unpaired_electrons": 0, "lowest_of_the_charges_tried_at_fermi_levels": "throughout the gap", "formation_energy_in_r2scan_ev": -4.68, "correction_included_in_hse06_ev": 0.11, "bonds_of_the_added_Si": "O at 1.62, O at 1.65, O at 1.66, O at 1.67 Å", "other_minima": [{"uncorrected_energy_over_this_in_hse06_ev": 0.1, "unpaired_electrons": 0}], "unpaired_electrons_tried_in_either_method": [0], "starts": {"HSE06": 2, "r²SCAN": 6}, "largest_force_ev_per_angstrom": 0.008, "relaxed_positions_of_atoms_that_moved_over_0.15_angstrom": {"O51": [9.32, 10.63, 2.88], "O58": [6.56, 0.49, 2.8], "O68": [8.35, 2.66, 2.37], "O101": [7.84, 1.65, 4.68]}}, {"charge": "0", "unpaired_electrons": 1, "carriers": "some spread over the cell", "bonds_of_the_added_Si": "O at 1.62, O at 1.64, O at 1.66, O at 1.67 Å", "atoms_with_most_spin": [{"atom": "Ga1", "spin": 0.02, "from_the_added_atom_angstrom": 5.9, "bonds": "O at 1.86, O at 1.90, O at 1.93, O at 1.95, O at 2.08 Å"}], "other_minima": [{"uncorrected_energy_over_this_in_hse06_ev": 0.09, "unpaired_electrons": 1}, {"uncorrected_energy_over_this_in_hse06_ev": 3.08, "unpaired_electrons": 1, "carriers": "on or beside the defect"}], "unpaired_electrons_tried_in_either_method": [1], "starts": {"HSE06": 4, "r²SCAN": 11}, "largest_force_ev_per_angstrom": 0.009, "relaxed_positions_of_atoms_that_moved_over_0.15_angstrom": {"O51": [9.34, 10.64, 2.9], "O58": [6.59, 0.5, 2.79], "O68": [8.37, 2.67, 2.37], "O101": [7.85, 1.67, 4.68]}}, {"charge": "−1", "unpaired_electrons": 0, "carriers": "on or beside the defect", "correction_included_in_hse06_ev": 0.17, "bonds_of_the_added_Si": "O at 1.60, O at 1.63, O at 1.67, Ga at 2.35 Å", "other_minima": [{"uncorrected_energy_over_this_in_hse06_ev": -0.68, "unpaired_electrons": 0, "carriers": "some spread over the cell"}, {"uncorrected_energy_over_this_in_hse06_ev": -0.21, "unpaired_electrons": 2, "carriers": "some away from the defect"}], "unpaired_electrons_tried_in_either_method": [0, 2], "starts": {"HSE06": 3, "r²SCAN": 20}, "largest_force_ev_per_angstrom": 0.015, "relaxed_positions_of_atoms_that_moved_over_0.15_angstrom": {"Ga3": [4.46, 10.4, 4.08], "Ga5": [0.7, 6.5, 3.28], "Ga7": [7.52, 7.04, 4.61], "Ga11": [9.75, 8.8, 4.24], "Ga12": [8.03, 1.86, 9.1], "Ga14": [7.55, 4.26, 3.56], "Ga17": [10.54, 1.23, 2.67], "Ga18": [8.19, 3.38, 6.63], "Ga25": [0.13, 9.57, 6.49], "Ga26": [6.7, 9.32, 2.47], "Ga29": [2.15, 1.44, 1.88], "Ga32": [10.15, 10.28, 9.57], "Ga39": [1.34, 9.42, 3.44], "Ga41": [9.44, 7.78, 1.38], "O44": [9.88, 1.73, 9.46], "O45": [1.25, 1.02, 3.53], "O51": [10.64, 9.82, 2.92], "O52": [3.85, 0.6, 2.18], "O56": [5.85, 0.34, 5.5], "O58": [7.26, 0.6, 2.34], "O61": [8.12, 1.57, 7.22], "O62": [7.83, 8.69, 3.87], "O63": [10.11, 7.27, 3.03], "O66": [0.47, 8.59, 4.93], "O68": [8.27, 3.16, 2.36], "O69": [0.86, 5.36, 1.83], "O73": [3.22, 8.71, 10.44], "O78": [2.07, 7.71, 2.89], "O79": [1.91, 9.9, 1.6], "O89": [2.94, 9.81, 5.0], "O94": [7.27, 5.99, 3.06], "O98": [10.52, 8.89, 0.47], "O101": [7.77, 1.81, 4.6], "O102": [1.66, 8.46, 7.26], "O103": [5.1, 8.75, 3.53], "Si105": [8.25, 1.67, 3.01]}}]}